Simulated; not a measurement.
{"formula": "RbPaO3", "space_group": "Pm-3m", "property": "refractive index and optical absorption", "method": {"name": "r²SCAN with spin–orbit coupling, by independent particles, with the shift that would give HSE06's gap without the coupling, and without excitons, local fields or phonons", "program": "dft", "known_error": "In our tests it missed 15 measured gaps of compounds of Tl, Pb or Bi by 0.4 eV on average, mostly too low, and eight refractive indices were 4% too high."}, "notes": ["Each transition is smeared by 0.1 eV, which limits how well an onset is placed.", "r²SCAN misplaces the f levels of Pa, so the transitions from or to them are unreliable.", "The remaining notes are on the crystal's structure and ground state.", "Few compounds of Pa have been made, so a missing competing phase is likelier than usual.", "Where empty 5f levels set the gap, that in r²SCAN can be far narrower than a hybrid functional's, and we haven't tested it against measurement.", "With spin–orbit coupling a gap in r²SCAN is usually too narrow, so it needn't be nearer the real one than the gap without."], "structure": {"cell": {"a": 4.382}, "sites": [["Rb", "1a", 0, 0, 0], ["Pa", "1b", 0.5, 0.5, 0.5], ["O", "3c", 0, 0.5, 0.5]], "relaxed_in": "r²SCAN", "starting_structure": "a calculated one from the Materials Project"}, "values": {"refractive_index_at_long_wavelengths": 1.93, "electronic_permittivity": 3.74, "refractive_index_at_589_nm": 1.97, "abbe_number": 37, "onset_of_direct_absorption_at_1_per_μm_eV": 5.23, "onset_above_band_gap_eV": 0.93, "onset_of_direct_absorption_at_10_per_μm_eV": 5.55, "direct_absorption_at_589_nm_per_μm": 0, "efficiency_of_an_ideal_solar_cell_0.5_μm_thick_by_direct_absorption_percent": 0.0}, "ground_state": {"method": "r²SCAN", "program": "dft", "energy_above_hull_meV_per_atom": 0, "magnetic_order": "none"}, "notes_on_the_results": {"notes": ["Every transition is moved up by 1.66 eV, which without the coupling would make the least direct gap 5.24 eV, as in HSE06. The coupling narrows r²SCAN's least direct gap by 0.49 eV, to 3.09 eV, which the shift makes 4.75 eV. It narrows r²SCAN's band gap by 0.68 eV, and the same change turns the 4.97 eV in HSE06 into 4.29 eV.", "Direct absorption that is under 1 per μm, but can still matter in a thick piece, begins at the least direct gap of 4.75 eV.", "Up to 12 eV, the mean ε₂, smoothed by 0.1 eV, has peaks of 3.3 at 6.4 eV, 5.6 at 7.5 eV, 4.6 at 9.3 eV and 4.1 at 10.9 eV.", "Without the coupling, by the same functional and shift, absorption would reach 1 per μm at 5.61 eV, which is 0.64 eV above its band gap of 4.97 eV; the index at 589 nm would be 1.98; the Abbe number would be 37.0; a film's efficiency would be 0.0%."]}, "run_times": {"this_property": ["r²SCAN single point (5 atoms, 108 k-points): 7 s on 4 vCPUs (Intel Xeon Platinum 8375C).", "HSE06 single point with band energies (5 atoms, 54 k-points, bands at 2 k-points): 6 s on 16 vCPUs (AMD EPYC).", "r²SCAN+SOC single point with band energies (5 atoms, 108 k-points, with a search for the band edges over many further k-points): 7 s on 4 vCPUs (Intel Xeon 6975P-C).", "r²SCAN+SOC single point with independent-particle optics (5 atoms, 256 k-points, 55,296-point k-mesh for the optics, 60 empty bands): 13 min on 16 vCPUs (Intel Xeon).", "r²SCAN single point with independent-particle optics (5 atoms, 256 k-points, 55,296-point k-mesh for the optics, 50 bands): 17 s on 16 vCPUs (AMD EPYC).", "r²SCAN single point with independent-particle optics (5 atoms, 256 k-points, 50 bands, k·p interpolation between the k-points): 20 s on 4 vCPUs (Intel Xeon 6975P-C).", "Together these used 3.6 vCPU-hours."]}}